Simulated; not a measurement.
{"formula": "Sr2Pt2Sb", "space_group": "C2/c", "property": "relaxed structure and formation energy", "method": {"name": "r²SCAN+rVV10", "program": "our DFT code"}, "notes": ["A learned potential took the relaxation's first steps, and DFT finished it. No distortion of lower symmetry was looked for, except any that an order of spins or orbitals brings, so the crystal may be unstable against one.", "The values with spin–orbit coupling rest on a further run, with no atom moved. All the others leave it out. In our tests on six compounds, our DFT code and VASP differed by 0.01 eV per atom on average in the coupling's effect on the formation energy.", "The hull is built from a list of measured and predicted phases of these elements, in the same method. Most of those were relaxed by a learned potential and then loosely by DFT, which in a few left the potential's cell as it was.", "In our tests the cohesive energies of 22 transition metals missed by 0.4 eV per atom on average, and a compound carries its elements' errors in proportion.", "The states at the Fermi level are averaged over about 0.1 eV.", "The formation energy is relative to fcc Sr (ferromagnetic in r²SCAN+rVV10, unlike the real metal; the moments lower that metal by about 8 meV per Sr atom), fcc Pt and rhombohedral Sb."], "values": {"formation_energy_eV_per_atom": -0.995, "energy_above_hull_meV_per_atom": 59, "cohesive_energy_eV_per_atom": 4.78, "band_gap_eV": 0.0, "states_at_fermi_level_per_eV_per_atom": 0.46, "unenhanced_sommerfeld_coefficient_mJ_per_K2_per_mol_of_atoms": 1.09, "density_g_per_cm3": 9.36, "volume_Å3_per_atom": 24.39, "magnetic_order": "none", "formation_energy_with_spin_orbit_eV_per_atom": -0.959, "band_gap_with_spin_orbit_eV": 0.0, "states_at_fermi_level_with_spin_orbit_per_eV_per_atom": 0.47, "dimensions_of_bonding": 3, "is_polar": false, "nearest_neighbours_Å": {"Pt–Sb": 2.72, "Sr–Pt": 3.15}, "neighbours": {"Sr": "6 Pt at 3.15 to 3.29 Å, 4 Sb (2 at 3.44, 1 at 3.53 and 1 at 3.60 Å) and 5 Sr (2 at 3.73, 1 at 3.77 and 2 at 3.85 Å)", "Pt": "2 Sb at 2.72 and 2.83 Å, 2 Pt at 2.72 and 3.13 Å and 6 Sr at 3.15 to 3.29 Å", "Sb": "4 Pt (2 at 2.72 and 2 at 2.83 Å) and 8 Sr (4 at 3.44, 2 at 3.53 and 2 at 3.60 Å) [distorted icosahedron]"}, "lowest_mixture_of_other_formulas": [{"formula": "SrPt2", "space_group": "Fd-3m", "share_of_atoms": 0.48, "formation_energy_eV_per_atom": -0.928, "structure_is_from": "the Materials Project"}, {"formula": "Sr4Sb3", "space_group": "Pbam", "share_of_atoms": 0.28, "formation_energy_eV_per_atom": -1.261, "structure_is_from": "OQMD"}, {"formula": "SrPtSb", "space_group": "I4_1md", "share_of_atoms": 0.24, "formation_energy_eV_per_atom": -1.065, "structure_is_from": "Alexandria"}], "energy_above_that_mixture_meV_per_atom": 59}, "structure": {"cell": {"a": 10.099, "b": 5.872, "c": 8.459, "beta": 103.51}, "sites": [["Sr", "8f", 0.1494, 0.1405, 0.1516], ["Pt", "8f", 0.1341, 0.3718, 0.4918], ["Sb", "4e", 0, 0.6496, 0.25]], "relaxed_in": "r²SCAN+rVV10", "before_relaxation": {"source": "a calculated one from the Alexandria database", "space_group": "C2/c", "cell": {"a": 10.225, "b": 5.939, "c": 8.574, "beta": 103.49}, "sites": [["Sr", "8f", 0.1497, 0.1399, 0.1517], ["Pt", "8f", 0.1346, 0.3708, 0.4914], ["Sb", "4e", 0, 0.6457, 0.25]]}}, "notes_on_the_results": {"notes": ["Another structure of this formula, one from Alexandria in space group Immm, lies 18 meV per atom below the crystal. That structure has a formation energy of −1.013 eV per atom and 24.5 Å³ per atom, and is listed with 5 atoms in its primitive cell. On its own mesh of k-points, that structure's gap is zero in r²SCAN+rVV10.", "No lower state came from starting with parallel or opposed spins."], "on_the_method": {"known_error": "On compounds with a large volume per atom in our tests, it missed measured formation enthalpies by 0.06 eV per atom and volumes by 1.7% on average. Its competing phases and elements may have used any of our builds. Put on one zero, their energies agreed within 0.13 meV per atom in nine of ten, but about one magnetic run in fifty ended in another state."}}, "run_times": {"relaxation_and_ground_state": ["The learned potential PET-MAD, first guess at the structure, which DFT may not use (10 atoms): 9 s on 4 vCPUs (AMD EPYC).", "Our DFT code, r²SCAN+rVV10 single point, 2 runs (10 atoms): 7 s (144 k-points, light settings) and 9 s (48 k-points, spin-polarised) on 4 vCPUs (AMD EPYC).", "Our DFT code, r²SCAN+rVV10 single point, 9 runs: from 6 s to 17 s (both of those: 10 atoms, 144 k-points, spin-polarised, light settings) on 16 vCPUs, summing to 78 s.", "Our DFT code, r²SCAN+rVV10 relaxation (10 atoms, 192 k-points, 8 steps): 11 s on 16 vCPUs (AMD EPYC).", "Our DFT code, r²SCAN+rVV10 single point with band energies (10 atoms, 196 k-points, bands at 268 k-points): 9 s on 16 vCPUs (AMD EPYC).", "Our DFT code, r²SCAN+rVV10 single point with density of states (10 atoms, 75 k-points, 600-point k-mesh for the density of states): 20 s on 16 vCPUs (Intel Xeon).", "Our DFT code, r²SCAN+rVV10+SOC single point with density of states (10 atoms, 75 k-points, 600-point k-mesh for the density of states): 23 s on 16 vCPUs (AMD EPYC).", "Together these used 39 vCPU-minutes."]}}